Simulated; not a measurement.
{"material": "amorphous In₀.₈Ga₀.₂O₁.₅ on InP", "family": "amorphous insulators on silicon, germanium and other cubic channels", "design": {"channel": "InP", "host": "In", "guest": "Ga", "share": 0.2, "nitrogen": 0}, "what": "one periodic stack of amorphous In₀.₈Ga₀.₂O₁.₅ and InP(001), with two interfaces", "formula": "Ga13In101O111P40", "method": "A stack is periodic, with two abrupt interfaces on InP(001), and has no native oxide, interlayer, hydrogen or fixed charge. Both of the channel's faces end in In. The insulator has just enough extra anions to take the electrons of the faces' cut bonds. The insulator was melted and quenched between the faces by the learned potential PET-MAD, with every mass set to 25 u, under restraints that keep the channel whole, its back bonds free of anions, the anions apart and the film unpolarised. Then r²SCAN relaxed it for up to about eight steps at one k-point, with the channel's inner planes held, and lined up the two sides by the potentials at their atoms. The insulator's edges are medians over 6 cells of the glass alone, which PET-MAD quenched and r²SCAN relaxed. They are from PBE0 with 1/ε∞ of exact exchange, in one snapshot of PET-MAD's zero-point and 300 K vibrations. The channel's edges are HSE06's at r²SCAN's lattice, with the valence edge raised as spin–orbit coupling raises r²SCAN's. The code is our DFT code, but for the channel's lattice and spin–orbit shift and the glass's ε∞, which are VASP's.", "check_against_measurements": {"summary": "This method failed its check, against internal photoemission from one group on 12 channels and photoemission from seven groups on silicon. Between channels, a change in the insulator's conduction edge over the channel's valence edge was 0.68 eV off (root mean square), where 0.5 was allowed and predicting no change gives 0.70. A change of insulator was 0.69 eV off for electrons, against 0.64, and 0.87 for holes, against 0.92. Without silica, both were about twice as far off as predicting no change. Against internal photoemission, the conduction edges of insulators other than silica lay 0.5 eV too low on silicon, on average, and 0.5 eV too high on germanium. Barriers for holes were 0.7 eV too high on average, and Al₂O₃'s and HfO₂'s on silicon 0.9 to 2.3 eV too high. Nine of the alloy channels weren't compared, SiGe among them. The channel's gap, which the barrier for electrons subtracts, is unchecked, as are the density, the permittivity and the bonds.", "properties": {}}, "caveats": ["The potential feels no long-range field, and it sets where the ions near the interface end up, and so the interface's dipole. Melting eight pairs again in r²SCAN moved their mean barriers by up to 0.7 eV, and the standard errors leave that out.", "A stack has a gap if r²SCAN gives it over 0.3 eV at its one k-point. The others are averaged in, and the mean is unsound if they are the majority.", "By our own rule, a cell is partly crystallised if its cations' strongest Bragg peak is over half a perfect crystal's. Glassy ones have 0.15 to 0.4 of it, and some lie between.", "The hybrid's gaps of these glasses can miss those of real films by about 2 eV either way. Silica's is 9.9 eV against a measured 8.9 (Afanas'ev and Stesmans, 2000)."], "this_stack": {"electron_barrier_ev": -1.053, "hole_barrier_ev": 2.522, "r2scan_gap_at_one_k_point_ev": 0.426}, "mean_of_all_stacks": {"electron_barrier_ev": -1.061, "hole_barrier_ev": 2.53, "percent_with_a_gap": 60.0}, "partly_crystallised": false, "strongest_bragg_peak_of_the_cations": 0.172, "mean_atom_of_the_channel_faces": {"bonds_to_insulator_anions": 2.625, "bonds_to_insulator_cations": 0.188, "bonds_along_the_face": 0.0, "share_with_under_four_bonds": 0.0}, "largest_force_left_ev_angstrom": 0.14, "quench_ps": 13.8, "structure_from_learned_potential": {"lattice_angstrom": [[11.81, 0.0, 0.0], [0.0, 11.81, 0.0], [0.0, 0.0, 34.818]], "sites_fractional": [["In", 0.0233, 0.0315, 0.4196], ["In", 0.3047, 0.2593, 0.43], ["In", 0.0058, 0.4985, 0.4196], ["In", 0.2658, 0.7737, 0.4342], ["In", 0.5062, 0.9983, 0.4281], ["In", 0.7573, 0.2821, 0.4263], ["In", 0.4972, 0.4968, 0.4186], ["In", 0.7672, 0.8015, 0.4337], ["P", 0.1492, 0.3736, 0.3848], ["P", 0.3853, 0.1227, 0.38], ["P", 0.1367, 0.8796, 0.3837], ["P", 0.3725, 0.6372, 0.3828], ["P", 0.6344, 0.3855, 0.3779], ["P", 0.8837, 0.1492, 0.3816], ["P", 0.6334, 0.8804, 0.3815], ["P", 0.8765, 0.6402, 0.386], ["In", 0.014, 0.2631, 0.3396], ["In", 0.2542, 0.0034, 0.339], ["In", 0.0047, 0.755, 0.3411], ["In", 0.2557, 0.5065, 0.3399], ["In", 0.5054, 0.2534, 0.3389], ["In", 0.7599, 0.0098, 0.341], ["In", 0.5048, 0.753, 0.3404], ["In", 0.7622, 0.5141, 0.3393], ["P", 0.125, 0.125, 0.2968], ["P", 0.375, 0.375, 0.2968], ["P", 0.125, 0.625, 0.2968], ["P", 0.375, 0.875, 0.2968], ["P", 0.625, 0.125, 0.2968], ["P", 0.875, 0.375, 0.2968], ["P", 0.625, 0.625, 0.2968], ["P", 0.875, 0.875, 0.2968], ["In", 0.0, 0.0, 0.2544], ["In", 0.25, 0.25, 0.2544], ["In", 0.0, 0.5, 0.2544], ["In", 0.25, 0.75, 0.2544], ["In", 0.5, 0.0, 0.2544], ["In", 0.75, 0.25, 0.2544], ["In", 0.5, 0.5, 0.2544], ["In", 0.75, 0.75, 0.2544], ["P", 0.125, 0.375, 0.212], ["P", 0.375, 0.125, 0.212], ["P", 0.125, 0.875, 0.212], ["P", 0.375, 0.625, 0.212], ["P", 0.625, 0.375, 0.212], ["P", 0.875, 0.125, 0.212], ["P", 0.625, 0.875, 0.212], ["P", 0.875, 0.625, 0.212], ["In", 0.0, 0.25, 0.1696], ["In", 0.25, 0.0, 0.1696], ["In", 0.0, 0.75, 0.1696], ["In", 0.25, 0.5, 0.1696], ["In", 0.5, 0.25, 0.1696], ["In", 0.75, 0.0, 0.1696], ["In", 0.5, 0.75, 0.1696], ["In", 0.75, 0.5, 0.1696], ["P", 0.125, 0.125, 0.1272], ["P", 0.375, 0.375, 0.1272], ["P", 0.125, 0.625, 0.1272], ["P", 0.375, 0.875, 0.1272], ["P", 0.625, 0.125, 0.1272], ["P", 0.875, 0.375, 0.1272], ["P", 0.625, 0.625, 0.1272], ["P", 0.875, 0.875, 0.1272], ["In", 0.9998, 0.9966, 0.0846], ["In", 0.2578, 0.2447, 0.0842], ["In", 0.9974, 0.5018, 0.0827], ["In", 0.2554, 0.7455, 0.0835], ["In", 0.4968, 0.9974, 0.0842], ["In", 0.7581, 0.2427, 0.0857], ["In", 0.5068, 0.4939, 0.0828], ["In", 0.7587, 0.7408, 0.0832], ["P", 0.1267, 0.3671, 0.0433], ["P", 0.368, 0.1135, 0.0384], ["P", 0.1189, 0.8655, 0.0449], ["P", 0.3843, 0.6212, 0.04], ["P", 0.6434, 0.3671, 0.0425], ["P", 0.864, 0.1086, 0.0416], ["P", 0.622, 0.8639, 0.0451], ["P", 0.8802, 0.6218, 0.0357], ["In", 0.0051, 0.2277, 0.0054], ["In", 0.2232, 0.9856, 0.9955], ["In", 0.0047, 0.7561, 0.9897], ["In", 0.2302, 0.5115, 0.0033], ["In", 0.5341, 0.2143, 0.0073], ["In", 0.7359, 0.9753, 0.9959], ["In", 0.539, 0.7264, 0.9948], ["In", 0.77, 0.4791, 0.9909], ["O", 0.92, 0.6965, 0.9385], ["O", 0.9033, 0.223, 0.5238], ["In", 0.4026, 0.97, 0.7419], ["In", 0.036, 0.1946, 0.5622], ["O", 0.6361, 0.1607, 0.6899], ["In", 0.6362, 0.77, 0.7453], ["In", 0.5221, 0.0628, 0.5665], ["O", 0.6261, 0.9056, 0.4704], ["In", 0.3327, 0.6855, 0.7169], ["In", 0.0376, 0.5205, 0.5713], ["O", 0.4371, 0.4707, 0.5257], ["In", 0.3084, 0.1305, 0.8721], ["O", 0.4999, 0.1198, 0.7594], ["O", 0.4335, 0.3628, 0.7973], ["In", 0.4919, 0.2223, 0.6598], ["O", 0.4725, 0.5988, 0.605], ["O", 0.1963, 0.7227, 0.6161], ["O", 0.0561, 0.4504, 0.91], ["O", 0.394, 0.8754, 0.4555], ["O", 0.893, 0.1053, 0.8384], ["O", 0.7938, 0.1066, 0.5976], ["O", 0.0257, 0.5305, 0.7164], ["O", 0.9843, 0.9618, 0.5895], ["In", 0.1098, 0.6272, 0.7668], ["In", 0.7633, 0.2798, 0.712], ["O", 0.0691, 0.9929, 0.8768], ["O", 0.4242, 0.3149, 0.7078], ["O", 0.1237, 0.8705, 0.9551], ["In", 0.5517, 0.6353, 0.6597], ["In", 0.1948, 0.1381, 0.7667], ["O", 0.0934, 0.0056, 0.6659], ["O", 0.0826, 0.3649, 0.5431], ["Ga", 0.923, 0.0948, 0.7332], ["O", 0.9441, 0.6959, 0.7714], ["In", 0.9508, 0.385, 0.5007], ["O", 0.4189, 0.6928, 0.8527], ["O", 0.8594, 0.3391, 0.6013], ["O", 0.1282, 0.7801, 0.4777], ["O", 0.0482, 0.198, 0.6217], ["O", 0.8455, 0.0019, 0.9046], ["O", 0.9024, 0.1772, 0.6865], ["In", 0.0081, 0.617, 0.8961], ["O", 0.1768, 0.2237, 0.8997], ["O", 0.4413, 0.3549, 0.4491], ["In", 0.7249, 0.4258, 0.7913], ["O", 0.4158, 0.1182, 0.4674], ["In", 0.4879, 0.8682, 0.508], ["In", 0.3178, 0.652, 0.5829], ["O", 0.6089, 0.9019, 0.558], ["In", 0.8543, 0.5715, 0.7288], ["In", 0.2296, 0.3884, 0.9041], ["O", 0.3565, 0.8878, 0.9686], ["Ga", 0.2706, 0.6457, 0.8528], ["O", 0.8004, 0.7691, 0.5838], ["O", 0.2921, 0.4861, 0.8545], ["O", 0.2798, 0.5484, 0.7531], ["O", 0.7283, 0.5987, 0.7774], ["O", 0.6981, 0.601, 0.6277], ["In", 0.7259, 0.4302, 0.6229], ["O", 0.6511, 0.3905, 0.5636], ["O", 0.6671, 0.4342, 0.8456], ["In", 0.8002, 0.9447, 0.5757], ["Ga", 0.9251, 0.9536, 0.8532], ["O", 0.2876, 0.6266, 0.4721], ["In", 0.4547, 0.8635, 0.8355], ["O", 0.1517, 0.6476, 0.9781], ["O", 0.7996, 0.9295, 0.6468], ["O", 0.225, 0.3124, 0.7544], ["O", 0.9994, 0.9082, 0.8076], ["O", 0.8599, 0.3959, 0.7538], ["In", 0.259, 0.7504, 0.945], ["Ga", 0.3067, 0.222, 0.5857], ["O", 0.2984, 0.3801, 0.5827], ["O", 0.0927, 0.1022, 0.9737], ["O", 0.921, 0.2416, 0.8986], ["O", 0.6458, 0.1357, 0.5266], ["In", 0.8188, 0.6964, 0.8205], ["O", 0.681, 0.3465, 0.4809], ["O", 0.2261, 0.9568, 0.7705], ["O", 0.79, 0.4591, 0.9272], ["In", 0.256, 0.3943, 0.5238], ["In", 0.1672, 0.8964, 0.8244], ["In", 0.4777, 0.4061, 0.5833], ["O", 0.0895, 0.4679, 0.795], ["O", 0.6632, 0.1866, 0.8766], ["O", 0.4205, 0.0817, 0.9148], ["O", 0.8175, 0.4155, 0.677], ["O", 0.6459, 0.8456, 0.9571], ["In", 0.2625, 0.4234, 0.7982], ["Ga", 0.6384, 0.0775, 0.7368], ["O", 0.3087, 0.4553, 0.952], ["O", 0.429, 0.7197, 0.5369], ["In", 0.0494, 0.1736, 0.8602], ["O", 0.5992, 0.7978, 0.6377], ["O", 0.7564, 0.6982, 0.7032], ["In", 0.933, 0.0565, 0.6403], ["O", 0.9018, 0.3715, 0.4444], ["O", 0.2032, 0.1417, 0.5567], ["O", 0.6683, 0.6429, 0.5334], ["O", 0.0635, 0.5201, 0.4767], ["In", 0.2658, 0.0813, 0.502], ["O", 0.3242, 0.2013, 0.6373], ["O", 0.871, 0.8101, 0.8643], ["O", 0.1196, 0.3222, 0.6878], ["O", 0.1944, 0.7195, 0.8136], ["In", 0.05, 0.8053, 0.5983], ["O", 0.8723, 0.5665, 0.8582], ["In", 0.2763, 0.4123, 0.705], ["Ga", 0.9152, 0.8527, 0.7665], ["Ga", 0.487, 0.2817, 0.7551], ["O", 0.8769, 0.949, 0.4436], ["O", 0.4478, 0.2257, 0.5613], ["Ga", 0.4197, 0.6075, 0.4985], ["O", 0.3141, 0.96, 0.8494], ["O", 0.8662, 0.7429, 0.4791], ["O", 0.5305, 0.3212, 0.9594], ["O", 0.1066, 0.0257, 0.4748], ["O", 0.8625, 0.9647, 0.5207], ["O", 0.5114, 0.6651, 0.7153], ["In", 0.8437, 0.6756, 0.5329], ["In", 0.8034, 0.7471, 0.6471], ["O", 0.6357, 0.3288, 0.7526], ["O", 0.9781, 0.7313, 0.6471], ["O", 0.4373, 0.6836, 0.9419], ["O", 0.5352, 0.8557, 0.8876], ["In", 0.988, 0.8818, 0.489], ["O", 0.7651, 0.8362, 0.7823], ["O", 0.6163, 0.5725, 0.9795], ["In", 0.1789, 0.1593, 0.6674], ["O", 0.8815, 0.8971, 0.9713], ["Ga", 0.1429, 0.6389, 0.499], ["O", 0.1488, 0.7323, 0.7173], ["O", 0.5457, 0.5878, 0.4674], ["O", 0.5998, 0.9371, 0.716], ["In", 0.1594, 0.9119, 0.7113], ["Ga", 0.805, 0.143, 0.8818], ["O", 0.1793, 0.6821, 0.8939], ["In", 0.4878, 0.4149, 0.8517], ["Ga", 0.7305, 0.5292, 0.8845], ["In", 0.6303, 0.968, 0.6565], ["O", 0.3866, 0.9879, 0.5355], ["O", 0.2821, 0.5627, 0.6737], ["O", 0.684, 0.6807, 0.8877], ["In", 0.5021, 0.9459, 0.9391], ["O", 0.6047, 0.0843, 0.9695], ["O", 0.9678, 0.9453, 0.7288], ["O", 0.5273, 0.0728, 0.6261], ["O", 0.7784, 0.124, 0.7515], ["O", 0.3358, 0.8571, 0.7033], ["O", 0.405, 0.2893, 0.882], ["In", 0.0399, 0.363, 0.7475], ["O", 0.207, 0.5663, 0.5431], ["O", 0.0223, 0.6979, 0.5489], ["In", 0.6093, 0.7293, 0.5808], ["O", 0.8833, 0.5042, 0.5387], ["O", 0.9097, 0.3523, 0.9778], ["O", 0.5579, 0.3731, 0.6365], ["O", 0.1964, 0.1746, 0.8251], ["In", 0.6346, 0.4869, 0.5111], ["O", 0.4935, 0.8528, 0.7788], ["Ga", 0.5248, 0.6915, 0.8949], ["In", 0.5422, 0.2332, 0.4835], ["In", 0.761, 0.242, 0.5603], ["In", 0.108, 0.621, 0.6666], ["In", 0.4828, 0.49, 0.952], ["In", 0.973, 0.3445, 0.6496], ["In", 0.5421, 0.2072, 0.9157], ["Ga", 0.9249, 0.3742, 0.9259], ["O", 0.0483, 0.4944, 0.6284], ["In", 0.7882, 0.8085, 0.9196], ["O", 0.6569, 0.1371, 0.4451], ["O", 0.2334, 0.262, 0.4849], ["O", 0.0254, 0.1846, 0.7582], ["O", 0.5348, 0.5223, 0.8961], ["In", 0.7454, 0.0336, 0.4842], ["O", 0.2699, 0.088, 0.7145], ["In", 0.0046, 0.9912, 0.9369]]}, "structure_after_r2scan": {"lattice_angstrom": [[11.81, 0.0, 0.0], [0.0, 11.81, 0.0], [0.0, 0.0, 34.818]], "sites_fractional": [["In", 0.0097, 0.0318, 0.4211], ["In", 0.2937, 0.2604, 0.4321], ["In", 0.0043, 0.4902, 0.4189], ["In", 0.2512, 0.7739, 0.4325], ["In", 0.4842, 0.9984, 0.4296], ["In", 0.7494, 0.2803, 0.4255], ["In", 0.4892, 0.4995, 0.4201], ["In", 0.7789, 0.7891, 0.4265], ["P", 0.1475, 0.3707, 0.3844], ["P", 0.378, 0.1252, 0.3811], ["P", 0.1265, 0.8837, 0.3839], ["P", 0.3674, 0.6393, 0.3835], ["P", 0.6275, 0.3895, 0.3791], ["P", 0.8762, 0.1485, 0.3814], ["P", 0.6263, 0.8804, 0.3844], ["P", 0.8814, 0.6348, 0.3843], ["In", 0.0112, 0.2597, 0.3394], ["In", 0.2521, 0.0023, 0.3391], ["In", 0.0055, 0.7555, 0.3396], ["In", 0.2551, 0.5055, 0.3397], ["In", 0.5032, 0.2523, 0.3394], ["In", 0.754, 0.005, 0.3413], ["In", 0.5042, 0.7524, 0.3407], ["In", 0.7587, 0.5106, 0.3387], ["P", 0.125, 0.125, 0.2968], ["P", 0.375, 0.375, 0.2968], ["P", 0.125, 0.625, 0.2968], ["P", 0.375, 0.875, 0.2968], ["P", 0.625, 0.125, 0.2968], ["P", 0.875, 0.375, 0.2968], ["P", 0.625, 0.625, 0.2968], ["P", 0.875, 0.875, 0.2968], ["In", 0.0, 0.0, 0.2544], ["In", 0.25, 0.25, 0.2544], ["In", 0.0, 0.5, 0.2544], ["In", 0.25, 0.75, 0.2544], ["In", 0.5, 0.0, 0.2544], ["In", 0.75, 0.25, 0.2544], ["In", 0.5, 0.5, 0.2544], ["In", 0.75, 0.75, 0.2544], ["P", 0.125, 0.375, 0.212], ["P", 0.375, 0.125, 0.212], ["P", 0.125, 0.875, 0.212], ["P", 0.375, 0.625, 0.212], ["P", 0.625, 0.375, 0.212], ["P", 0.875, 0.125, 0.212], ["P", 0.625, 0.875, 0.212], ["P", 0.875, 0.625, 0.212], ["In", 0.0, 0.25, 0.1696], ["In", 0.25, 0.0, 0.1696], ["In", 0.0, 0.75, 0.1696], ["In", 0.25, 0.5, 0.1696], ["In", 0.5, 0.25, 0.1696], ["In", 0.75, 0.0, 0.1696], ["In", 0.5, 0.75, 0.1696], ["In", 0.75, 0.5, 0.1696], ["P", 0.125, 0.125, 0.1272], ["P", 0.375, 0.375, 0.1272], ["P", 0.125, 0.625, 0.1272], ["P", 0.375, 0.875, 0.1272], ["P", 0.625, 0.125, 0.1272], ["P", 0.875, 0.375, 0.1272], ["P", 0.625, 0.625, 0.1272], ["P", 0.875, 0.875, 0.1272], ["In", 0.9959, 0.0002, 0.0846], ["In", 0.2536, 0.2478, 0.0845], ["In", 0.9929, 0.5048, 0.0833], ["In", 0.2501, 0.7503, 0.0837], ["In", 0.4923, 0.0017, 0.0843], ["In", 0.7539, 0.2464, 0.0857], ["In", 0.5026, 0.4968, 0.0833], ["In", 0.7544, 0.7445, 0.0835], ["P", 0.1187, 0.3682, 0.0436], ["P", 0.3588, 0.1141, 0.0383], ["P", 0.1098, 0.8654, 0.0444], ["P", 0.3754, 0.6213, 0.04], ["P", 0.6354, 0.3688, 0.0422], ["P", 0.8552, 0.1089, 0.0412], ["P", 0.6142, 0.8655, 0.0452], ["P", 0.8708, 0.6223, 0.0359], ["In", 0.9926, 0.2336, 0.006], ["In", 0.2093, 0.9896, 0.9956], ["In", 0.9896, 0.7577, 0.99], ["In", 0.2161, 0.5162, 0.0042], ["In", 0.5219, 0.2184, 0.0076], ["In", 0.722, 0.9798, 0.9957], ["In", 0.5229, 0.7309, 0.9957], ["In", 0.7543, 0.4842, 0.9915], ["O", 0.8987, 0.6903, 0.9397], ["O", 0.876, 0.2237, 0.5241], ["In", 0.3672, 0.9748, 0.7441], ["In", 0.003, 0.2028, 0.5644], ["O", 0.5984, 0.1683, 0.6917], ["In", 0.6, 0.7758, 0.7474], ["In", 0.4889, 0.0742, 0.5679], ["O", 0.5843, 0.9252, 0.4752], ["In", 0.2973, 0.6906, 0.7197], ["In", 0.9959, 0.5344, 0.5701], ["O", 0.3902, 0.4752, 0.5276], ["In", 0.2845, 0.1364, 0.8728], ["O", 0.4626, 0.1269, 0.7605], ["O", 0.3999, 0.3677, 0.7981], ["In", 0.4561, 0.2315, 0.6602], ["O", 0.4351, 0.6058, 0.6062], ["O", 0.1626, 0.7319, 0.6177], ["O", 0.0365, 0.4548, 0.9095], ["O", 0.3655, 0.8828, 0.4565], ["O", 0.8697, 0.1118, 0.8382], ["O", 0.7604, 0.1189, 0.5987], ["O", 0.9897, 0.5389, 0.7176], ["O", 0.9462, 0.972, 0.5925], ["In", 0.0761, 0.6307, 0.7689], ["In", 0.7283, 0.284, 0.7124], ["O", 0.0484, 0.9993, 0.8757], ["O", 0.3904, 0.324, 0.7085], ["O", 0.1063, 0.8737, 0.9539], ["In", 0.5122, 0.6356, 0.6611], ["In", 0.1609, 0.1446, 0.7681], ["O", 0.056, 0.0093, 0.6676], ["O", 0.0448, 0.3755, 0.5454], ["Ga", 0.8856, 0.0989, 0.7369], ["O", 0.91, 0.6998, 0.7745], ["In", 0.9236, 0.3869, 0.5], ["O", 0.3917, 0.6971, 0.8529], ["O", 0.8304, 0.3562, 0.5981], ["O", 0.1073, 0.7775, 0.4773], ["O", 0.0097, 0.2055, 0.6239], ["O", 0.8303, 0.0178, 0.9064], ["O", 0.8665, 0.1778, 0.6898], ["In", 0.9867, 0.6199, 0.8956], ["O", 0.1528, 0.2259, 0.9007], ["O", 0.4329, 0.3553, 0.449], ["In", 0.6916, 0.4316, 0.7917], ["O", 0.3939, 0.1278, 0.4702], ["In", 0.4502, 0.8793, 0.5103], ["In", 0.2812, 0.6588, 0.5831], ["O", 0.5738, 0.9134, 0.5623], ["In", 0.8222, 0.5863, 0.7333], ["In", 0.209, 0.3905, 0.9057], ["O", 0.3412, 0.8914, 0.9685], ["Ga", 0.244, 0.6487, 0.8528], ["O", 0.7583, 0.7795, 0.5876], ["O", 0.2647, 0.4896, 0.8546], ["O", 0.2447, 0.5521, 0.755], ["O", 0.691, 0.6062, 0.7803], ["O", 0.6633, 0.605, 0.6316], ["In", 0.6905, 0.4352, 0.6227], ["O", 0.6187, 0.3982, 0.564], ["O", 0.6395, 0.4339, 0.8464], ["In", 0.7616, 0.9547, 0.5778], ["Ga", 0.8986, 0.9622, 0.8555], ["O", 0.2788, 0.63, 0.472], ["In", 0.4267, 0.8691, 0.8373], ["O", 0.1381, 0.6524, 0.979], ["O", 0.7581, 0.9383, 0.649], ["O", 0.1893, 0.3176, 0.7536], ["O", 0.9678, 0.9083, 0.8101], ["O", 0.8243, 0.405, 0.7534], ["In", 0.2419, 0.7545, 0.9452], ["Ga", 0.27, 0.2344, 0.5891], ["O", 0.2607, 0.3911, 0.5848], ["O", 0.0775, 0.1053, 0.9743], ["O", 0.8974, 0.2556, 0.8956], ["O", 0.6165, 0.1413, 0.5282], ["In", 0.7768, 0.7047, 0.8254], ["O", 0.678, 0.3477, 0.4836], ["O", 0.1898, 0.9634, 0.7723], ["O", 0.7675, 0.4611, 0.9274], ["In", 0.2185, 0.4033, 0.5251], ["In", 0.1368, 0.9001, 0.8266], ["In", 0.4435, 0.4153, 0.5824], ["O", 0.0544, 0.4692, 0.7958], ["O", 0.6395, 0.1891, 0.8764], ["O", 0.4027, 0.0831, 0.9131], ["O", 0.7829, 0.4113, 0.6752], ["O", 0.6284, 0.8475, 0.9565], ["In", 0.2262, 0.4205, 0.7998], ["Ga", 0.6012, 0.0841, 0.7381], ["O", 0.29, 0.4592, 0.9523], ["O", 0.4028, 0.7253, 0.5388], ["In", 0.0259, 0.1823, 0.8601], ["O", 0.5578, 0.8005, 0.6407], ["O", 0.7238, 0.7092, 0.7065], ["In", 0.8935, 0.0639, 0.6429], ["O", 0.8937, 0.3696, 0.443], ["O", 0.1703, 0.1543, 0.5588], ["O", 0.6374, 0.6541, 0.5365], ["O", 0.0564, 0.5109, 0.4769], ["In", 0.2386, 0.0941, 0.504], ["O", 0.2843, 0.2135, 0.6409], ["O", 0.8429, 0.8195, 0.8673], ["O", 0.0804, 0.3313, 0.6884], ["O", 0.1646, 0.7233, 0.8144], ["In", 0.0153, 0.8178, 0.6028], ["O", 0.8479, 0.5716, 0.8585], ["In", 0.241, 0.4189, 0.7056], ["Ga", 0.8804, 0.8562, 0.7698], ["Ga", 0.4533, 0.2894, 0.7556], ["O", 0.8632, 0.9468, 0.4444], ["O", 0.4142, 0.2346, 0.5677], ["Ga", 0.4085, 0.6077, 0.5007], ["O", 0.2874, 0.9699, 0.8481], ["O", 0.8492, 0.7395, 0.4785], ["O", 0.5097, 0.3255, 0.9598], ["O", 0.0835, 0.0263, 0.4779], ["O", 0.8282, 0.946, 0.5224], ["O", 0.4758, 0.6692, 0.7168], ["In", 0.808, 0.7007, 0.5342], ["In", 0.7652, 0.7545, 0.6495], ["O", 0.6012, 0.3377, 0.7527], ["O", 0.9414, 0.7429, 0.6512], ["O", 0.4177, 0.6866, 0.942], ["O", 0.5119, 0.8567, 0.8879], ["In", 0.9684, 0.8795, 0.4905], ["O", 0.7295, 0.8411, 0.7855], ["O", 0.6014, 0.5784, 0.9788], ["In", 0.1389, 0.1653, 0.6694], ["O", 0.8647, 0.8969, 0.9704], ["Ga", 0.1332, 0.636, 0.4947], ["O", 0.1133, 0.7383, 0.7196], ["O", 0.5363, 0.5795, 0.4716], ["O", 0.5616, 0.9434, 0.7179], ["In", 0.1229, 0.9176, 0.7134], ["Ga", 0.7832, 0.1532, 0.8818], ["O", 0.1559, 0.6876, 0.8942], ["In", 0.4576, 0.4218, 0.8519], ["Ga", 0.707, 0.528, 0.8846], ["In", 0.5871, 0.9704, 0.658], ["O", 0.3505, 0.9973, 0.5387], ["O", 0.2461, 0.5706, 0.6755], ["O", 0.6606, 0.6812, 0.8838], ["In", 0.4859, 0.9504, 0.9393], ["O", 0.5887, 0.0874, 0.969], ["O", 0.9321, 0.9503, 0.7322], ["O", 0.4881, 0.0794, 0.6282], ["O", 0.7401, 0.1301, 0.7539], ["O", 0.2997, 0.8619, 0.7057], ["O", 0.3794, 0.2947, 0.883], ["In", 0.0035, 0.3687, 0.7474], ["O", 0.168, 0.5796, 0.544], ["O", 0.9758, 0.7111, 0.5555], ["In", 0.5694, 0.7392, 0.5827], ["O", 0.8415, 0.5171, 0.5315], ["O", 0.8957, 0.3571, 0.9778], ["O", 0.5214, 0.3826, 0.6367], ["O", 0.1738, 0.1959, 0.8252], ["In", 0.649, 0.4953, 0.5127], ["O", 0.459, 0.8565, 0.7802], ["Ga", 0.5006, 0.6927, 0.8945], ["In", 0.5319, 0.2377, 0.482], ["In", 0.731, 0.2499, 0.5589], ["In", 0.0722, 0.6302, 0.6679], ["In", 0.4639, 0.4955, 0.9536], ["In", 0.9394, 0.3574, 0.6483], ["In", 0.5196, 0.2126, 0.916], ["Ga", 0.9051, 0.3807, 0.9262], ["O", 0.0103, 0.5091, 0.6279], ["In", 0.7695, 0.8042, 0.9223], ["O", 0.6482, 0.142, 0.446], ["O", 0.2083, 0.2697, 0.4859], ["O", 0.9904, 0.1908, 0.7603], ["O", 0.5091, 0.5258, 0.8964], ["In", 0.7236, 0.0274, 0.4839], ["O", 0.2324, 0.0926, 0.7156], ["In", 0.988, 0.9963, 0.9377]]}, "definitions": "The barrier for holes is the channel's valence edge less the insulator's, and that for electrons is the insulator's conduction edge less the channel's. By our own rule, the glass's valence edge passes over one filled level for every 20 anions, which in oxides usually puts it 0.2 to 0.7 eV under the highest, and with nitrogen can put it further. Its conduction edge passes over up to as many empty levels that are spread over fewer than ten atoms.", "run_times": ["r²SCAN and HSE06 on the channel's crystal in our DFT code (8 atoms): 28 s on 16 vCPUs (AMD EPYC).", "melt, quench and vibrations of the glass with PET-MAD, 6 runs (115 atoms): 1,125 to 2,936 s each on 4 vCPUs (AMD EPYC, Intel Xeon).", "r²SCAN relaxation of the glass in our DFT code, 6 runs (115 atoms): 161 to 411 s each on 16 vCPUs (AMD EPYC, Intel Xeon).", "levels of the glass in our DFT code, once with HSE06 and twice with dielectric-dependent PBE0, 6 runs (115 atoms): 314 to 656 s each on 16 vCPUs (AMD EPYC, Intel Xeon).", "melt and quench of the insulator on the channel with PET-MAD, 10 runs (265 atoms): 1,167 to 1,641 s each on 16 vCPUs (AMD EPYC).", "r²SCAN relaxation of the stack in our DFT code, 10 runs (265 atoms): 251 to 533 s each on 16 vCPUs (AMD EPYC, Intel Xeon)."]}